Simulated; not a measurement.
{"formula": "Y3Mg3RhAu2", "space_group": "P-62m", "property": "plasma frequency and Fermi velocity", "method": {"name": "r²SCAN", "program": "The DFT code and BoltzTraP2 26.3.1", "known_error": "In our tests on 28 metals, its plasma frequencies missed the measured ones by 13% in the median and were mostly too high, most of all in the magnets Fe and FeSn, at 1.7 and 2.6 times the measured."}, "notes": ["BoltzTraP2 interpolated the bands from 1495 irreducible k-points. The sums over the Fermi surface are at 300 K, without spin–orbit coupling. The plasma frequency is Drude's, unscreened. All electrons are taken to have one mean free path λ, which isn't calculated. Correlations that make electrons heavier are left out."], "structure": {"cell": {"a": 7.414, "c": 4.176}, "sites": [["Y", "3f", 0.4027, 0, 0], ["Mg", "3g", 0.7621, 0, 0.5], ["Rh", "1a", 0, 0, 0], ["Au", "2d", "1/3", "2/3", 0.5]], "relaxed_in": "r²SCAN", "starting_structure": "a calculated one from the Open Quantum Materials Database"}, "values": {"plasma_frequency_eV": 3.42, "rms_fermi_velocity_1e5_m_per_s": 3.17, "resistivity_times_mean_free_path_1e-16_ohm_m2": 15.4, "lowest_plasma_frequency_eV": 2.66, "highest_plasma_frequency_eV": 4.58, "resistivity_times_mean_free_path_along_best_axis_1e-16_ohm_m2": 9.13, "resistivity_times_mean_free_path_along_worst_axis_1e-16_ohm_m2": 23.4}, "ground_state": {"method": "r²SCAN", "program": "dft", "energy_above_hull_meV_per_atom": 21, "magnetic_order": "none"}, "notes_on_the_results": {"notes": ["The plasma frequency is 2.66 eV in the ab plane and 4.58 along c, with a root mean square of 3.42. On their own k-mesh, these sums have 0.99 states per eV and atom at the Fermi level.", "The resistivity times λ is 23.4 × 10⁻¹⁶ Ω m² in the ab plane and 9.13 along c, with a harmonic mean of 15.4."]}, "run_times": {"this_property": ["r²SCAN single point with band energies (9 atoms, 270 k-points, bands at 48 k-points): 22 s on 4 vCPUs (AMD EPYC).", "r²SCAN single point with band energies, 8 runs (9 atoms, 270 k-points): from 10 s (bands at 108 k-points) to 47 s (bands at 1,495 k-points) on 16 vCPUs (AMD EPYC), summing to 3.2 min.", "BoltzTraP2, band interpolation and Boltzmann transport, 5 runs (9 atoms, 7 bands): from 3 s (48 irreducible k-points) to 19 s (1,495 irreducible k-points) on 4 vCPUs (AMD EPYC), summing to 37 s.", "Together these used 55 vCPU-minutes."]}}